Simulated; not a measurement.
{"series": "CH3N(CH2)CH3* → N(CH3)2* + CH2*, on the clean faces of conductors", "what_changes": "the face", "about": "These values are gathered from the members' own records, and the series may have further members that aren't given here. A pair of members is compared in the methods that have both. The methods disagree on it if two put it in opposite orders, each by more than any stated margin, and it's otherwise too close to tell if one is within that margin. Signs are counted likewise. A percentage is null where the mean size is within the margin. Agreement between methods doesn't show that they're right.", "quantities": [{"quantity": "the reaction's energy, in eV", "methods_and_checks": ["Plane-wave PAW DFT. rev-vdW-DF2 made the structures and vibrations, from starts that learned potentials proposed, and r²SCAN+rVV10, optB88-vdW and RPBE are single points on those structures. optB88-vdW is close kin to rev-vdW-DF2, so their agreement shows little, and RPBE has no dispersion, so it binds large fragments too weakly. A star marks what is adsorbed. Each fragment is alone in its cell on a clean face, where a film that grows is crowded and rough. Energies are electronic, with no zero-point energy unless they say so. Against 9 binding energies of H, O and small molecules on Ru, Rh and Ir, derived from measurements, the mean absolute error was 0.33 eV (29% of the mean size) in rev-vdW-DF2, 0.49 (43%) in r²SCAN+rVV10, 0.33 (29%) in optB88-vdW and 0.29 (25%) in RPBE. In rev-vdW-DF2, all of them were too strong. RPBE's error is mostly that of NH₃ and two alkanes, which it binds too weakly or not at all. In rev-vdW-DF2, 7 differences between them of over 0.2 eV (0.61 on average) were 25% off, and 100% had the right sign. So rev-vdW-DF2 missed our pass mark (0.2 eV and 25%, with differences under 50% off and 85% right in sign). Trends between faces are barely tested. No measured case had a halogen, a precursor or a large ligand, or was on Mo or a compound."], "members": [{"member": "Al₃Ta(110)", "rev-vdW-DF2": -0.35, "r²SCAN+rVV10": -0.33, "optB88-vdW": -0.42, "RPBE": -0.38}, {"member": "γ-TiAl(110)", "rev-vdW-DF2": -0.75, "r²SCAN+rVV10": -0.8, "optB88-vdW": -0.74, "RPBE": -0.51}, {"member": "θ-CuAl₂(001)", "rev-vdW-DF2": -0.84, "r²SCAN+rVV10": -1.21, "optB88-vdW": -0.87, "RPBE": -0.82}], "agreement": {"margin": 0.05, "all methods but RPBE": {"on_each_member's_sign": {"agree": 3, "disagree": 0}, "on_each_pair's_order": {"agree": 3, "disagree": 0}}, "all methods": {"on_each_member's_sign": {"agree": 3, "disagree": 0}, "on_each_pair's_order": {"agree": 3, "disagree": 0}}, "r²SCAN+rVV10 against rev-vdW-DF2": {"on_each_member's_sign": {"agree": 3, "disagree": 0}, "on_each_pair's_order": {"agree": 3, "disagree": 0}, "mean_difference": -0.133, "mean_absolute_difference_as_percent_of_the_mean_size": 22.7, "mean_absolute_difference_in_changes_between_members_as_percent_of_their_mean_size": 79.6}, "optB88-vdW against rev-vdW-DF2": {"on_each_member's_sign": {"agree": 3, "disagree": 0}, "on_each_pair's_order": {"agree": 3, "disagree": 0}, "mean_difference": -0.03, "mean_absolute_difference_as_percent_of_the_mean_size": 5.7, "mean_absolute_difference_in_changes_between_members_as_percent_of_their_mean_size": 16.3}, "RPBE against rev-vdW-DF2": {"on_each_member's_sign": {"agree": 3, "disagree": 0}, "on_each_pair's_order": {"agree": 3, "disagree": 0}, "mean_difference": 0.0767, "mean_absolute_difference_as_percent_of_the_mean_size": 14.9, "mean_absolute_difference_in_changes_between_members_as_percent_of_their_mean_size": 55.1}}}, {"quantity": "the barrier, as the rise from the reactants to the highest of them, the top and the products, in eV", "methods_and_checks": ["Plane-wave PAW DFT. rev-vdW-DF2 made the structures and vibrations, from starts that learned potentials proposed, and r²SCAN+rVV10, optB88-vdW and RPBE are single points on those structures. optB88-vdW is close kin to rev-vdW-DF2, so their agreement shows little, and RPBE has no dispersion, so it binds large fragments too weakly. A star marks what is adsorbed. Each fragment is alone in its cell on a clean face, where a film that grows is crowded and rough. Energies are electronic, with no zero-point energy unless they say so. Against 15 barriers of small molecules on Ru, Rh, Ir and NiAl, derived from measurements (three are those of functionals that match molecular beams, one of them RPBE), the mean absolute error was 0.41 eV (46% of the mean size) in rev-vdW-DF2, 0.50 (55%) in r²SCAN+rVV10, 0.35 (39%) in optB88-vdW and 0.16 (18%) in RPBE. On average rev-vdW-DF2 put the 7 from the gas 0.56 eV (77%) too low, the 5 splittings on the surface 0.29 eV (31%) too low and the 3 recombinations 0.28 eV (22%) too high. In rev-vdW-DF2, 29 differences between them of over 0.2 eV (0.87 on average) were 58% off, and 86% had the right sign. So rev-vdW-DF2 missed our pass mark (0.2 eV and 25%, with differences under 50% off and 85% right in sign). RPBE met it. Trends between faces are barely tested. No measured case had a halogen, a precursor or a large ligand, or was on Mo or a silicide."], "members": [{"member": "Al₃Ta(110)", "rev-vdW-DF2": 1.6, "r²SCAN+rVV10": 1.72, "optB88-vdW": 1.54, "RPBE": 1.53}, {"member": "γ-TiAl(110)", "rev-vdW-DF2": 0.79, "r²SCAN+rVV10": 0.81, "optB88-vdW": 0.83, "RPBE": 0.91}, {"member": "θ-CuAl₂(001)", "rev-vdW-DF2": 1.04, "r²SCAN+rVV10": 0.97, "optB88-vdW": 1.03, "RPBE": 1.08}], "agreement": {"margin": 0.05, "all methods but RPBE": {"on_each_member's_sign": {"agree": 3, "disagree": 0}, "on_each_pair's_order": {"agree": 3, "disagree": 0}}, "all methods": {"on_each_member's_sign": {"agree": 3, "disagree": 0}, "on_each_pair's_order": {"agree": 3, "disagree": 0}}, "r²SCAN+rVV10 against rev-vdW-DF2": {"on_each_member's_sign": {"agree": 3, "disagree": 0}, "on_each_pair's_order": {"agree": 3, "disagree": 0}, "mean_difference": 0.0233, "mean_absolute_difference_as_percent_of_the_mean_size": 6.1, "mean_absolute_difference_in_changes_between_members_as_percent_of_their_mean_size": 23.5}, "optB88-vdW against rev-vdW-DF2": {"on_each_member's_sign": {"agree": 3, "disagree": 0}, "on_each_pair's_order": {"agree": 3, "disagree": 0}, "mean_difference": -0.01, "mean_absolute_difference_as_percent_of_the_mean_size": 3.2, "mean_absolute_difference_in_changes_between_members_as_percent_of_their_mean_size": 12.3}, "RPBE against rev-vdW-DF2": {"on_each_member's_sign": {"agree": 3, "disagree": 0}, "on_each_pair's_order": {"agree": 3, "disagree": 0}, "mean_difference": 0.03, "mean_absolute_difference_as_percent_of_the_mean_size": 6.7, "mean_absolute_difference_in_changes_between_members_as_percent_of_their_mean_size": 23.5}}}]}